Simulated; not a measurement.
{"formula": "Cs2RbAl3F12", "space_group": "R-3m", "property": "spin–orbit splittings at the band edges", "method": {"name": "r²SCAN with spin–orbit coupling", "program": "dft", "known_error": "In our tests on 11 semiconductors with no atom heavier than tellurium, r²SCAN's split-off energies were typically 5% under the measured ones (in Carrier and Wei, arXiv:cond-mat/0403409), while its gaps are usually too narrow, and its spin splittings have had only one test against measurement (Sakano et al., arXiv:1205.3005)."}, "notes": ["The bands, and so the gap, were made self-consistent with spin–orbit coupling, with no atom moved.", "The crystal has an inversion, which with time reversal keeps every level twofold, so no band's spins are split.", "Coordinates of k are in the reciprocal axes of the conventional cell.", "The remaining notes are on the crystal's structure and ground state.", "The gap of a halide in r²SCAN is typically 25 to 35% too narrow, by our tests."], "values": {"r²SCAN_gap_without_the_coupling_eV": 8.0, "r²SCAN_gap_with_the_coupling_eV": 8.0, "valence_top_at": "near k = (0.22, 0.03, 1.36)", "conduction_bottom_at": "Γ", "valence_spin_splitting_meV": 0, "valence_spin_splitting_coefficient_α_eV_Å": 0, "conduction_spin_splitting_meV": 0, "conduction_spin_splitting_coefficient_α_eV_Å": 0}, "structure": {"cell": {"a": 7.08, "c": 19.036}, "sites": [["Cs", "6c", 0, 0, 0.3829], ["Rb", "3a", 0, 0, 0], ["Al", "9d", 0.5, 0, 0.5], ["F", "18h", 0.1243, 0.8757, 0.1559], ["F", "18h", 0.1463, 0.8537, 0.7424]], "relaxed_in": "r²SCAN", "starting_structure": "a calculated one from the Alexandria database"}, "ground_state": {"method": "r²SCAN", "program": "dft", "energy_above_hull_meV_per_atom": 0, "magnetic_order": "none"}, "notes_on_the_results": {"notes": ["Without the coupling, neither edge is a threefold level that lies clear of the other bands, so no split-off energy is given."]}, "run_times": {"this_property": ["r²SCAN+SOC single point with band energies (18 atoms, 50 k-points, with a search for the band edges over many further k-points): 7 s on 16 vCPUs (AMD EPYC)."]}}